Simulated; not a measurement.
{"material": "LaGe on InAlP₂(110)", "family": "metallic compounds on III–V and II–VI semiconductors", "design": {"semiconductor": "InAlP2", "face": "(110)", "contact": "LaGe"}, "name": "LaGe on InAlP₂(110)", "semiconductor": "InAlP2", "semiconductor_face": "(110)", "contact": "LaGe", "contact_structure": "relaxed from COD 7222537", "contact_space_group": "Cmcm", "spin": "none, so any magnetic order is left out", "terminating_element": null, "segregated_element": null, "method": "Periodic cells of alternating semiconductor and contact, each with two interfaces and its own orientation of the contact, which takes the strain. The learned potential PET-MAD chose each cell's endings and arrangement. Our DFT code then relaxed all but the semiconductor's middle in r²SCAN (PAW, 480 eV). A barrier joins r²SCAN's Fermi level to the bulk's HSE06 band edges through the electrostatic potential in that middle, with spin–orbit coupling in the valence edge. It and the interface energy are means of the cell's two interfaces. The interface energy is against the bulk semiconductor and the strained contact, whose strain energy is the learned potential's, at the chemical potentials given, which are in the middle of any range that is left free, and against the pure element for any added atoms. That with no reservoir has each cell at the potentials that favour it least, of those that the two crystals allow with the difference between the two mixed elements held as given. A relaxation has settled once its forces are under 0.12 eV/Å and the next step promises under 0.03 eV, or once they are under 0.35 eV/Å and two steps have gained under 0.03 eV.", "check_against_measurements": {"summary": "This method failed its comparison with measurements on such contacts. Against 47 published barriers of cleanly laid contacts on III–V crystals, nearly all pure metals and two on an antimony-covered face, it was 0.30 eV off (root mean square), and 0.19 eV too low on average. The difference between two contacts on one crystal was 0.22 eV off, which is worse than the 0.17 eV of predicting none, though the difference between two semiconductors under one metal did beat that. These compounds, the ordered alloys and interface energies are unchecked. So these values are this method's, and aren't known to be a real contact's.", "properties": {}}, "notes": ["every interface is clean and at 0 K; the search lets the outer 3 to 4 Å of each crystal mix, which for a reactive metal can take up most or all of the contact, as that may be only 11 Å thick", "the search is short and can miss the lowest arrangement, and the barriers have no image lowering or band bending", "the k-mesh is shifted to leave out the zone's centre, so states at a band's very edge aren't sampled; a negative barrier means that the Fermi level lies in the band, and its size is rough", "VASP supplied the band edges' small steps from the k-mesh to the true extrema, and the spin–orbit shift", "the two mixed elements' chemical potentials differ as the energies of formation of InP and AlP do, or as nearly as the contact allows", "InAlP₂ is an ordered crystal, which stands for the alloy with equal parts"], "caution": "Some of these results are doubtful; see the notes after them.", "electron_barrier_eV": 0.88, "hole_barrier_eV": 1.35, "hse06_band_gap_eV": 2.23, "interface_energy_J_per_m2": -0.18, "interface_energy_with_no_reservoir_J_per_m2": 0.4, "values_are": "means over the cells", "cells_without_a_result": 0, "barrier_standard_error_eV": 0.22, "barrier_standard_error_is": "from these cells' scatter", "chemical_potentials_against_the_elements_eV": {"In": -0.36, "Al": -1.1, "P": -0.36, "La": -0.95, "Ge": -0.95}, "cells": [{"contact_face": "(010)", "contact_strains_percent": [1.3, -3.2], "area_angstrom2": 91.3, "formula": "Al24Ge24In23La31P52", "electron_barrier_eV": 0.66, "hole_barrier_eV": 1.57, "interface_energy_J_per_m2": -0.36, "rough_electron_barriers_at_the_semiconductors_upper_and_lower_faces_from_the_field_in_its_middle_eV": [0.95, 0.36], "depth_of_the_deepest_atom_whose_bonding_differs_from_the_bulks_angstrom": 3.8, "k_mesh": [4, 2, 1], "largest_force_eV_per_angstrom": 0.093, "relaxation_settled": true, "thickest_mixed_layer_angstrom": 3.3, "contact_atoms": 55, "contact_atoms_over_3.6_angstrom_from_the_semiconductors": 36, "structure_from_the_learned_potential": {"lattice_angstrom": [[8.024, 0.0, 0.0], [0.0, 11.384, 0.0], [-3.234, -2.038, 41.03]], "species": ["La", "La", "La", "Ge", "Ge", "Ge", "Ge", "Ge", "Ge", "La", "La", "La", "In", "P", "La", "La", "In", "P", "P", "P", "P", "In", "La", "La", "Al", "P", "P", "P", "Al", "Al", "Al", "P", "P", "In", "P", "In", "In", "P", "In", "P", "Al", "P", "Al", "P", "Al", "P", "Al", "P", "In", "In", "In", "In", "P", "P", "P", "P", "Al", "P", "Al", "P", "Al", "P", "Al", "P", "In", "In", "In", "In", "P", "P", "P", "P", "Al", "P", "Al", "P", "Al", "P", "Al", "P", "In", "In", "In", "In", "P", "P", "P", "P", "Al", "P", "Al", "P", "Al", "P", "Al", "P", "P", "P", "P", "In", "P", "In", "In", "In", "Al", "Al", "Al", "Al", "P", "P", "P", "La", "P", "P", "P", "La", "P", "La", "La", "La", "La", "Ge", "Ge", "Ge", "Ge", "Ge", "Ge", "La", "La", "La", "La", "La", "La", "Ge", "Ge", "Ge", "Ge", "Ge", "Ge", "La", "La", "La", "La", "La", "La", "Ge", "Ge", "Ge", "Ge", "Ge", "Ge", "La", "La", "La"], "cartesian_positions_angstrom": [[2.419, 11.183, -17.173], [7.897, 3.48, -17.138], [5.087, 7.338, -17.092], [2.077, 8.029, -16.715], [5.401, 10.417, -16.708], [7.485, 0.486, -16.62], [0.069, 6.51, -16.441], [4.896, 4.184, -16.348], [2.78, 2.795, -16.015], [7.75, 9.293, -14.82], [5.23, 1.371, -14.613], [2.681, 5.591, -14.487], [3.024, 9.501, -14.249], [5.006, 7.841, -14.113], [6.407, 5.448, -13.808], [1.627, 1.986, -13.031], [0.716, 7.354, -12.525], [3.852, 11.345, -12.381], [7.687, 11.152, -12.385], [4.134, 4.121, -12.276], [0.526, 4.542, -12.047], [6.46, 2.802, -11.995], [5.699, 9.178, -11.694], [1.846, 9.857, -10.983], [4.105, 5.47, -10.273], [6.117, 6.784, -10.15], [2.163, 6.987, -10.19], [1.829, 1.504, -10.074], [3.961, 0.514, -10.021], [7.785, 0.36, -9.961], [0.168, 5.614, -9.96], [5.936, 1.695, -9.791], [4.039, 10.124, -8.232], [6.014, 8.4, -8.121], [8.001, 10.056, -8.17], [2.035, 2.862, -7.975], [2.055, 8.459, -8.02], [3.949, 4.496, -8.049], [5.991, 3.1, -7.768], [0.075, 4.416, -7.94], [0.0, 0.0, -6.018], [6.018, 6.986, -6.018], [0.0, 5.692, -6.018], [6.018, 1.294, -6.018], [4.012, 0.0, -6.018], [2.006, 6.986, -6.018], [4.012, 5.692, -6.018], [2.006, 1.294, -6.018], [6.018, 8.538, -4.012], [6.018, 2.846, -4.012], [2.006, 8.538, -4.012], [2.006, 2.846, -4.012], [0.0, 10.09, -4.012], [0.0, 4.398, -4.012], [4.012, 10.09, -4.012], [4.012, 4.398, -4.012], [0.0, 0.0, -2.006], [6.018, 6.986, -2.006], [0.0, 5.692, -2.006], [6.018, 1.294, -2.006], [4.012, 0.0, -2.006], [2.006, 6.986, -2.006], [4.012, 5.692, -2.006], [2.006, 1.294, -2.006], [6.018, 8.538, 0.0], [6.018, 2.846, 0.0], [2.006, 8.538, 0.0], [2.006, 2.846, 0.0], [0.0, 10.09, 0.0], [0.0, 4.398, 0.0], [4.012, 10.09, 0.0], [4.012, 4.398, 0.0], [0.0, 0.0, 2.006], [6.018, 6.986, 2.006], [0.0, 5.692, 2.006], [6.018, 1.294, 2.006], [4.012, 0.0, 2.006], [2.006, 6.986, 2.006], [4.012, 5.692, 2.006], [2.006, 1.294, 2.006], [6.018, 8.538, 4.012], [6.018, 2.846, 4.012], [2.006, 8.538, 4.012], [2.006, 2.846, 4.012], [0.0, 10.09, 4.012], [0.0, 4.398, 4.012], [4.012, 10.09, 4.012], [4.012, 4.398, 4.012], [0.0, 0.0, 6.018], [6.018, 6.986, 6.018], [0.0, 5.692, 6.018], [6.018, 1.294, 6.018], [4.012, 0.0, 6.018], [2.006, 6.986, 6.018], [4.012, 5.692, 6.018], [2.006, 1.294, 6.018], [0.057, 10.129, 7.932], [3.904, 10.006, 8.001], [7.985, 4.353, 8.07], [6.049, 8.651, 7.946], [4.044, 4.514, 8.19], [5.867, 2.634, 8.101], [2.046, 2.784, 8.15], [1.886, 8.337, 8.206], [0.652, 6.176, 9.555], [5.981, 5.027, 9.686], [7.858, 11.349, 9.927], [3.884, 11.214, 10.041], [6.539, 7.242, 9.974], [1.893, 1.364, 10.311], [5.828, 1.268, 10.305], [3.688, 6.894, 10.882], [7.782, 9.634, 11.468], [1.506, 5.156, 11.507], [3.881, 9.556, 11.773], [7.574, 3.039, 12.087], [5.562, 4.966, 12.084], [1.776, 11.062, 12.656], [3.379, 3.224, 12.79], [7.798, 7.16, 12.743], [5.897, 11.006, 13.081], [2.774, 5.975, 14.747], [0.732, 4.471, 14.815], [5.61, 2.182, 14.853], [3.514, 0.737, 14.963], [6.151, 8.387, 15.054], [0.21, 9.81, 15.056], [5.75, 5.247, 15.275], [3.198, 8.97, 15.351], [0.517, 1.48, 15.632], [0.504, 7.115, 16.758], [3.156, 3.359, 16.747], [5.83, 10.97, 16.928], [0.191, 4.122, 17.506], [2.891, 11.675, 17.624], [5.56, 7.885, 17.562], [6.111, 2.643, 17.553], [0.783, 10.164, 17.595], [3.451, 6.384, 17.459], [5.822, 5.236, 19.248], [0.499, 1.496, 19.285], [3.16, 9.01, 19.262], [1.863, 5.237, 20.063], [4.494, 1.498, 20.07], [7.17, 9.013, 20.055], [7.465, 6.338, 21.718], [2.15, 2.639, 21.813], [4.756, 10.213, 21.753], [1.547, 7.918, 21.73], [4.26, 4.093, 21.838], [6.864, 11.664, 21.594], [7.224, 3.249, 22.644], [1.774, 11.024, 22.557], [4.523, 7.149, 22.485]]}, "structure_relaxed_in_r2scan": {"lattice_angstrom": [[8.024, 0.0, 0.0], [0.0, 11.384, 0.0], [-3.266, -1.955, 41.103]], "species": ["La", "La", "La", "Ge", "Ge", "Ge", "Ge", "Ge", "Ge", "La", "La", "La", "In", "P", "La", "La", "In", "P", "P", "P", "P", "In", "La", "La", "Al", "P", "P", "P", "Al", "Al", "Al", "P", "P", "In", "P", "In", "In", "P", "In", "P", "Al", "P", "Al", "P", "Al", "P", "Al", "P", "In", "In", "In", "In", "P", "P", "P", "P", "Al", "P", "Al", "P", "Al", "P", "Al", "P", "In", "In", "In", "In", "P", "P", "P", "P", "Al", "P", "Al", "P", "Al", "P", "Al", "P", "In", "In", "In", "In", "P", "P", "P", "P", "Al", "P", "Al", "P", "Al", "P", "Al", "P", "P", "P", "P", "In", "P", "In", "In", "In", "Al", "Al", "Al", "Al", "P", "P", "P", "La", "P", "P", "P", "La", "P", "La", "La", "La", "La", "Ge", "Ge", "Ge", "Ge", "Ge", "Ge", "La", "La", "La", "La", "La", "La", "Ge", "Ge", "Ge", "Ge", "Ge", "Ge", "La", "La", "La", "La", "La", "La", "Ge", "Ge", "Ge", "Ge", "Ge", "Ge", "La", "La", "La"], "cartesian_positions_angstrom": [[2.417, 11.116, -17.218], [7.904, 3.4, -17.174], [5.107, 7.287, -17.155], [2.079, 7.972, -16.746], [5.428, 10.326, -16.758], [7.461, 0.393, -16.72], [0.088, 6.46, -16.49], [4.89, 4.13, -16.417], [2.797, 2.762, -16.065], [7.782, 9.242, -14.868], [5.222, 1.275, -14.701], [2.724, 5.59, -14.551], [3.019, 9.493, -14.297], [5.031, 7.826, -14.193], [6.444, 5.423, -13.915], [1.691, 2.002, -12.993], [0.778, 7.306, -12.566], [3.874, 11.274, -12.361], [7.713, 11.135, -12.37], [4.098, 4.222, -12.245], [0.494, 4.554, -12.057], [6.381, 2.832, -12.088], [5.722, 9.11, -11.765], [1.852, 9.802, -11.03], [4.072, 5.509, -10.24], [6.097, 6.797, -10.106], [2.113, 6.983, -10.121], [1.852, 1.477, -10.066], [3.986, 0.466, -9.997], [7.78, 0.375, -9.983], [0.14, 5.619, -9.981], [5.927, 1.705, -9.858], [4.031, 10.145, -8.172], [6.004, 8.432, -8.114], [7.988, 10.093, -8.15], [2.022, 2.861, -7.983], [2.034, 8.504, -7.996], [3.947, 4.482, -8.035], [5.987, 3.07, -7.806], [0.059, 4.414, -7.952], [0.0, 0.0, -6.018], [6.018, 6.986, -6.018], [0.0, 5.692, -6.018], [6.018, 1.294, -6.018], [4.012, 0.0, -6.018], [2.006, 6.986, -6.018], [4.012, 5.692, -6.018], [2.006, 1.294, -6.018], [6.018, 8.538, -4.012], [6.018, 2.846, -4.012], [2.006, 8.538, -4.012], [2.006, 2.846, -4.012], [0.0, 10.09, -4.012], [0.0, 4.398, -4.012], [4.012, 10.09, -4.012], [4.012, 4.398, -4.012], [0.0, 0.0, -2.006], [6.018, 6.986, -2.006], [0.0, 5.692, -2.006], [6.018, 1.294, -2.006], [4.012, 0.0, -2.006], [2.006, 6.986, -2.006], [4.012, 5.692, -2.006], [2.006, 1.294, -2.006], [6.018, 8.538, 0.0], [6.018, 2.846, 0.0], [2.006, 8.538, 0.0], [2.006, 2.846, 0.0], [0.0, 10.09, 0.0], [0.0, 4.398, 0.0], [4.012, 10.09, 0.0], [4.012, 4.398, 0.0], [0.0, 0.0, 2.006], [6.018, 6.986, 2.006], [0.0, 5.692, 2.006], [6.018, 1.294, 2.006], [4.012, 0.0, 2.006], [2.006, 6.986, 2.006], [4.012, 5.692, 2.006], [2.006, 1.294, 2.006], [6.018, 8.538, 4.012], [6.018, 2.846, 4.012], [2.006, 8.538, 4.012], [2.006, 2.846, 4.012], [0.0, 10.09, 4.012], [0.0, 4.398, 4.012], [4.012, 10.09, 4.012], [4.012, 4.398, 4.012], [0.0, 0.0, 6.018], [6.018, 6.986, 6.018], [0.0, 5.692, 6.018], [6.018, 1.294, 6.018], [4.012, 0.0, 6.018], [2.006, 6.986, 6.018], [4.012, 5.692, 6.018], [2.006, 1.294, 6.018], [0.04, 10.066, 7.893], [3.87, 9.988, 7.989], [8.123, 4.323, 7.93], [6.009, 8.619, 7.981], [4.095, 4.498, 8.208], [6.03, 2.742, 8.09], [2.146, 2.804, 8.127], [1.86, 8.285, 8.241], [0.501, 6.068, 9.524], [5.84, 4.9, 10.004], [7.896, 11.291, 9.876], [3.925, 11.235, 10.003], [6.46, 7.159, 10.01], [1.916, 1.356, 10.271], [5.909, 1.228, 10.213], [3.625, 6.962, 10.929], [7.834, 9.619, 11.47], [1.436, 5.198, 11.479], [3.921, 9.615, 11.762], [7.467, 3.106, 11.974], [5.378, 5.08, 12.369], [1.792, 11.101, 12.62], [3.168, 3.387, 13.059], [7.727, 7.156, 12.779], [5.913, 11.012, 13.15], [2.712, 6.029, 14.91], [0.705, 4.528, 14.918], [5.504, 2.2, 14.916], [3.474, 0.762, 15.012], [6.15, 8.413, 15.097], [0.198, 9.842, 15.071], [5.714, 5.287, 15.391], [3.193, 9.013, 15.424], [0.441, 1.541, 15.622], [0.46, 7.178, 16.86], [3.116, 3.402, 16.887], [5.825, 10.981, 16.998], [0.144, 4.174, 17.575], [2.861, 11.712, 17.616], [5.509, 7.923, 17.6], [6.107, 2.667, 17.612], [0.784, 10.209, 17.612], [3.401, 6.412, 17.556], [5.786, 5.269, 19.336], [0.487, 1.516, 19.329], [3.126, 9.052, 19.332], [1.83, 5.255, 20.076], [4.458, 1.517, 20.063], [7.144, 9.04, 20.067], [7.469, 6.373, 21.812], [2.14, 2.646, 21.891], [4.745, 10.247, 21.744], [1.512, 7.948, 21.79], [4.227, 4.104, 21.877], [6.834, 11.696, 21.629], [7.2, 3.286, 22.656], [1.748, 11.039, 22.566], [4.509, 7.177, 22.461]]}}, {"contact_face": "(130)", "contact_strains_percent": [2.8, 0.7], "area_angstrom2": 68.5, "formula": "Al18Ge12In19La15P39", "electron_barrier_eV": 1.11, "hole_barrier_eV": 1.13, "interface_energy_J_per_m2": -0.01, "rough_electron_barriers_at_the_semiconductors_upper_and_lower_faces_from_the_field_in_its_middle_eV": [1.36, 0.85], "k_mesh": [4, 4, 1], "largest_force_eV_per_angstrom": 0.164, "relaxation_settled": true, "thickest_mixed_layer_angstrom": 0.7, "contact_atoms": 27, "contact_atoms_over_3.6_angstrom_from_the_semiconductors": 14, "structure_from_the_learned_potential": {"lattice_angstrom": [[4.012, 5.692, 0.0], [-8.024, 5.692, 0.0], [0.949, -1.771, 37.175]], "species": ["La", "La", "Ge", "Ge", "La", "Ge", "Ge", "P", "La", "La", "P", "In", "P", "In", "P", "Al", "P", "P", "Al", "Al", "In", "In", "In", "P", "P", "P", "Al", "P", "Al", "P", "Al", "P", "In", "In", "In", "P", "P", "P", "Al", "P", "Al", "P", "Al", "P", "In", "In", "In", "P", "P", "P", "Al", "P", "Al", "P", "Al", "P", "In", "In", "In", "P", "P", "P", "Al", "P", "Al", "P", "Al", "P", "P", "P", "In", "P", "In", "In", "Al", "P", "Al", "Al", "P", "P", "P", "In", "P", "P", "La", "In", "La", "La", "La", "Ge", "Ge", "La", "Ge", "Ge", "La", "La", "Ge", "Ge", "La", "La", "Ge", "Ge", "La"], "cartesian_positions_angstrom": [[-4.467, 7.804, -15.886], [0.354, 4.414, -15.716], [-2.74, 5.018, -15.85], [-1.136, 7.179, -15.825], [-5.55, 4.353, -14.619], [0.686, 1.389, -14.566], [3.18, 5.069, -14.526], [-4.032, 8.81, -13.27], [-2.044, 2.113, -13.052], [-2.242, 6.273, -12.965], [-0.032, 4.523, -12.349], [1.621, 2.497, -12.309], [-4.145, 4.236, -12.03], [-2.625, 9.45, -11.226], [2.14, 6.92, -10.255], [0.079, 5.673, -10.2], [-2.034, 7.028, -10.117], [-5.972, 7.086, -10.033], [-4.029, 5.638, -10.038], [-3.88, 11.36, -9.845], [-1.969, 2.752, -8.154], [-6.041, 8.607, -8.007], [-1.971, 8.52, -7.987], [-0.04, 4.442, -8.107], [-3.973, 4.36, -8.034], [-3.981, 10.059, -7.894], [-4.012, 5.692, -6.018], [-2.006, 6.986, -6.018], [-8.024, 5.692, -6.018], [-6.018, 6.986, -6.018], [0.0, 5.692, -6.018], [2.006, 6.986, -6.018], [-2.006, 8.538, -4.012], [2.006, 2.846, -4.012], [-2.006, 2.846, -4.012], [-4.012, 4.398, -4.012], [-4.012, 10.09, -4.012], [0.0, 4.398, -4.012], [-4.012, 5.692, -2.006], [-2.006, 6.986, -2.006], [-8.024, 5.692, -2.006], [-6.018, 6.986, -2.006], [0.0, 5.692, -2.006], [2.006, 6.986, -2.006], [-2.006, 8.538, 0.0], [2.006, 2.846, 0.0], [-2.006, 2.846, 0.0], [-4.012, 4.398, 0.0], [-4.012, 10.09, 0.0], [0.0, 4.398, 0.0], [-4.012, 5.692, 2.006], [-2.006, 6.986, 2.006], [-8.024, 5.692, 2.006], [-6.018, 6.986, 2.006], [0.0, 5.692, 2.006], [2.006, 6.986, 2.006], [-2.006, 8.538, 4.012], [2.006, 2.846, 4.012], [-2.006, 2.846, 4.012], [-4.012, 4.398, 4.012], [-4.012, 10.09, 4.012], [0.0, 4.398, 4.012], [-4.012, 5.692, 6.018], [-2.006, 6.986, 6.018], [-8.024, 5.692, 6.018], [-6.018, 6.986, 6.018], [0.0, 5.692, 6.018], [2.006, 6.986, 6.018], [-4.025, 4.38, 7.989], [-0.023, 4.368, 8.005], [-6.007, 8.58, 7.982], [-3.992, 10.114, 8.057], [-2.031, 2.821, 8.062], [-2.01, 8.519, 8.059], [-3.951, 5.667, 9.981], [-5.985, 7.02, 9.971], [-0.028, 5.626, 10.018], [3.969, 5.792, 10.04], [1.939, 7.025, 10.112], [-1.992, 6.993, 10.072], [-3.868, 4.456, 12.035], [-5.979, 8.657, 11.951], [-0.075, 4.402, 12.135], [-4.044, 10.44, 12.278], [-2.132, 8.424, 12.592], [-5.419, 6.124, 13.205], [1.819, 6.53, 12.927], [-1.985, 4.733, 14.344], [1.478, 2.523, 15.523], [-3.358, 7.393, 15.297], [-4.903, 5.196, 15.635], [-3.884, 10.53, 16.035], [0.975, 5.54, 15.956], [-1.584, 1.975, 15.855], [-0.55, 8.067, 16.62], [-4.039, 6.47, 18.085], [0.954, 1.338, 18.554], [2.464, 3.421, 18.552], [-0.794, 4.13, 18.32], [1.962, 6.467, 19.227], [-1.247, 7.071, 19.51], [-3.716, 3.557, 19.454], [-2.835, 9.872, 19.851]]}, "structure_relaxed_in_r2scan": {"lattice_angstrom": [[4.012, 5.692, 0.0], [-8.024, 5.692, 0.0], [1.059, -1.893, 37.343]], "species": ["La", "La", "Ge", "Ge", "La", "Ge", "Ge", "P", "La", "La", "P", "In", "P", "In", "P", "Al", "P", "P", "Al", "Al", "In", "In", "In", "P", "P", "P", "Al", "P", "Al", "P", "Al", "P", "In", "In", "In", "P", "P", "P", "Al", "P", "Al", "P", "Al", "P", "In", "In", "In", "P", "P", "P", "Al", "P", "Al", "P", "Al", "P", "In", "In", "In", "P", "P", "P", "Al", "P", "Al", "P", "Al", "P", "P", "P", "In", "P", "In", "In", "Al", "P", "Al", "Al", "P", "P", "P", "In", "P", "P", "La", "In", "La", "La", "La", "Ge", "Ge", "La", "Ge", "Ge", "La", "La", "Ge", "Ge", "La", "La", "Ge", "Ge", "La"], "cartesian_positions_angstrom": [[-4.473, 7.833, -15.924], [0.342, 4.417, -15.696], [-2.756, 5.081, -15.907], [-1.217, 7.163, -15.89], [-5.57, 4.354, -14.684], [0.652, 1.418, -14.517], [3.186, 5.093, -14.426], [-4.049, 8.795, -13.278], [-2.047, 2.063, -12.992], [-2.303, 6.272, -13.019], [-0.039, 4.571, -12.334], [1.608, 2.549, -12.271], [-4.173, 4.258, -12.05], [-2.636, 9.439, -11.231], [2.118, 6.901, -10.214], [0.049, 5.662, -10.183], [-2.04, 7.022, -10.134], [-5.988, 7.067, -10.034], [-4.039, 5.636, -10.05], [-3.895, 11.353, -9.834], [-1.974, 2.763, -8.14], [-6.044, 8.591, -8.007], [-1.981, 8.504, -8.003], [-0.037, 4.431, -8.093], [-3.985, 4.361, -8.038], [-3.988, 10.044, -7.889], [-4.012, 5.692, -6.018], [-2.006, 6.986, -6.018], [-8.024, 5.692, -6.018], [-6.018, 6.986, -6.018], [0.0, 5.692, -6.018], [2.006, 6.986, -6.018], [-2.006, 8.538, -4.012], [2.006, 2.846, -4.012], [-2.006, 2.846, -4.012], [-4.012, 4.398, -4.012], [-4.012, 10.09, -4.012], [0.0, 4.398, -4.012], [-4.012, 5.692, -2.006], [-2.006, 6.986, -2.006], [-8.024, 5.692, -2.006], [-6.018, 6.986, -2.006], [0.0, 5.692, -2.006], [2.006, 6.986, -2.006], [-2.006, 8.538, 0.0], [2.006, 2.846, 0.0], [-2.006, 2.846, 0.0], [-4.012, 4.398, 0.0], [-4.012, 10.09, 0.0], [0.0, 4.398, 0.0], [-4.012, 5.692, 2.006], [-2.006, 6.986, 2.006], [-8.024, 5.692, 2.006], [-6.018, 6.986, 2.006], [0.0, 5.692, 2.006], [2.006, 6.986, 2.006], [-2.006, 8.538, 4.012], [2.006, 2.846, 4.012], [-2.006, 2.846, 4.012], [-4.012, 4.398, 4.012], [-4.012, 10.09, 4.012], [0.0, 4.398, 4.012], [-4.012, 5.692, 6.018], [-2.006, 6.986, 6.018], [-8.024, 5.692, 6.018], [-6.018, 6.986, 6.018], [0.0, 5.692, 6.018], [2.006, 6.986, 6.018], [-4.032, 4.384, 7.993], [-0.022, 4.371, 7.99], [-6.01, 8.579, 7.982], [-4.0, 10.114, 8.039], [-2.034, 2.831, 8.056], [-2.015, 8.523, 8.053], [-3.988, 5.666, 9.993], [-6.006, 7.042, 9.979], [-0.018, 5.652, 9.988], [3.963, 5.796, 10.003], [1.939, 7.055, 10.117], [-2.009, 6.981, 10.06], [-3.951, 4.484, 12.064], [-6.05, 8.635, 12.02], [-0.081, 4.475, 12.088], [-4.04, 10.401, 12.194], [-2.151, 8.36, 12.565], [-5.572, 6.087, 13.247], [1.889, 6.517, 12.933], [-1.94, 4.697, 14.333], [1.561, 2.475, 15.732], [-3.294, 7.327, 15.362], [-4.856, 5.271, 15.668], [-3.888, 10.56, 16.372], [1.036, 5.534, 15.981], [-1.537, 1.988, 15.884], [-0.531, 8.073, 16.705], [-3.951, 6.352, 18.263], [1.011, 1.227, 18.752], [2.521, 3.316, 18.769], [-0.735, 4.069, 18.432], [1.991, 6.38, 19.27], [-1.221, 7.066, 19.552], [-3.729, 3.476, 19.553], [-2.794, 9.756, 20.086]]}}], "notes_on_the_results": {"notes": ["in cell 1 the two interfaces together are rich in the semiconductor's anions, as the search could choose among a face's endings and add atoms; a real contact with fewer to draw on could have another barrier", "in 1 of its 2 cells the two crystals have mixed, so the interface isn't abrupt: the barrier there is that of the mixed layer found, and not of the contact's own crystal and face, and the interface energy includes the heat of that reaction, as far as this thin cell and short search let it go", "the search could add or remove atoms at the chemical potentials given, as if from a reservoir, and the interface energy includes what that gained; had the two crystals been their only source, with pure elements left over or the alloy's proportions shifted, the same cells would give 0.40 J/m², or less if those elements reacted in turn"]}, "run_times": ["structure search with the learned potential PET-MAD, 3 runs (103 to 154 atoms): 322 to 786 s each on 16 vCPUs (AMD EPYC, Intel Xeon).", "r²SCAN relaxation in our DFT code, 2 runs (103 to 154 atoms): 186 to 198 s each on 16 vCPUs (AMD EPYC, Intel Xeon).", "r²SCAN single point in our DFT code (154 atoms): 1,218 s on 16 vCPUs (AMD EPYC).", "r²SCAN single point in our DFT code (103 atoms): 108 s on 16 vCPUs (AMD EPYC)."]}